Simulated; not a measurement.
{"formula": "SrTiO3", "space_group": "Pm-3m", "property": "band gap under pressure", "method": {"name": "r²SCAN, from cells of slightly less and more volume with the shape and atoms relaxed, at 0 K", "program": "dft", "known_error": "In our tests of r²SCAN on nine mostly stiff crystals without moments, the gap's dE/d ln V was on average 1.0 eV from the measured one and its dE/dP 7 meV per GPa, though a soft crystal's error per GPa can be many times that."}, "notes": ["The remaining notes are on the crystal's structure and ground state.", "The gap in r²SCAN is typically 20 to 30% too narrow, by our tests."], "values": {"gap_slope_with_pressure_meV_per_GPa": 12.3, "gap_slope_with_log_volume_eV": -2.32, "least_direct_gap_slope_with_log_volume_eV": -1.72, "hydrostatic_bulk_modulus_GPa": 190}, "measured": ["The measured bulk modulus is 177 GPa, by resonant ultrasound spectroscopy, on a single crystal (Theuss et al., arXiv:2303.03473, 2023).", "Crystals usually soften as they warm, so a modulus that is measured at room temperature tends to lie below the true one at 0 K.", "Measured: bulk modulus 173.3 GPa (cubic perovskite).", "Measured: bulk modulus 174.2 GPa (cubic perovskite, calculated from measured elastic constants).", "Measured: bulk modulus 174 GPa (perovskite, isotropic aggregate)."], "structure": {"cell": {"a": 3.907}, "sites": [["Sr", "1a", 0, 0, 0], ["Ti", "1b", 0.5, 0.5, 0.5], ["O", "3c", 0, 0.5, 0.5]], "relaxed_in": "r²SCAN", "starting_structure": "a measured one from the Crystallography Open Database"}, "ground_state": {"method": "r²SCAN", "program": "dft", "energy_above_hull_meV_per_atom": 0, "band_gap_eV": 2.26, "magnetic_order": "none"}, "notes_on_the_results": {"notes": ["With 2% less and more volume (steps of 0.02 in ln V), and the shape and atoms relaxed, the pressure changes by +3.96 and −3.63 GPa, which is a bulk modulus of 190 GPa.", "The r²SCAN gap changes by +47 meV when squeezed and by −46 meV when stretched, so dE/d ln V is −2.32 eV and dE/dP is 12.3 meV per GPa.", "The least direct gap changes by +34 meV when squeezed and by −35 meV when stretched, so its dE/d ln V is −1.72 eV and its dE/dP is 9.1 meV per GPa."]}, "run_times": {"this_property": ["r²SCAN relaxation in a fixed cell, 3 runs (5 atoms, 686 k-points, 1 step): 3 to 4 s each on 4 vCPUs (Intel Xeon), summing to 11 s.", "r²SCAN single point with band energies, 3 runs (5 atoms, bands at 36 k-points): from 1 s to 2 s (both of those: 128 k-points) on 4 vCPUs (AMD EPYC), summing to 5 s.", "Together these used 64 vCPU-seconds."]}}